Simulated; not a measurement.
{"formula": "Cr2Mn4Al3C3", "space_group": "C2/c", "property": "magnetic ground state among collinear orders", "method": {"name": "r²SCAN", "program": "dft", "known_error": "On metals of V to Ni other than oxides and halides in our tests, it told rightly whether a magnet has a net moment or is an antiferromagnet in 82 of 96, made strong magnets' net moments 14% too large on average, and gave moments to 13 of 22 that have no magnetic order. Its competing phases and elements may have used any of our builds. Put on one zero, their energies agreed within 0.13 meV per atom in nine of ten, but about one magnetic run in fifty ended in another state."}, "notes": ["The moments are spins alone, and a site's is that within a sphere whose radius is about 0.4 of its atom's shortest bond.", "A label such as Mn1 counts that element's sites, in the structure's order.", "r²SCAN puts the magnetic metals Cr, Fe and Co too low in energy beside many of their compounds, so one that has been made can seem unstable, most of all where that element is among its competing phases.", "Plain r²SCAN's moments in the antiferromagnetic metals that we tested were about right where the measured ones are large, but 1 to 2 μB too high where those are about 2 μB or less. Plain r²SCAN also gives moments, small or large, to many metals that have no magnetic order."], "caution": "Some of these results are doubtful; see the notes after them.", "structure": {"cell": {"a": 8.719, "b": 5.033, "c": 13.171, "beta": 102.83}, "sites": [["Cr", "8f", 0.0567, 0.0843, 0.9174], ["Mn", "8f", 0.1118, 0.4191, 0.0853], ["Mn", "8f", 0.2203, 0.4149, 0.4146], ["Al", "4e", 0, 0.5807, 0.25], ["Al", "8f", 0.1682, 0.0847, 0.2502], ["C", "4c", 0.25, 0.25, 0], ["C", "8f", 0.0825, 0.2476, 0.5]], "relaxed_in": "r²SCAN", "starting_structure": "a calculated one from the Open Quantum Materials Database"}, "values": {"magnetic_order": "antiferromagnetic", "kind_of_order_is_decided_in_this_method": true, "net_moment_μB_per_formula_unit": 0.0, "site_moments_μB": {"Cr": [1.86, -1.86], "Mn1": [2.67, -2.67], "Mn2": [2.67, -2.67], "C1": [0.26, -0.26], "C2": [0.26, -0.26]}, "list_of_orders": [{"order": "the ground state's order (spins opposed in none of the Cr–Cr pairs at 2.71 Å, none of the Cr–Mn1 pairs at 2.74 Å, none of the Cr–Mn2 pairs at 2.74 Å and all of the Mn1–Mn2 pairs at 4.19 Å)", "energy_meV_per_magnetic_atom": -9.3}, {"order": "parallel spins", "energy_meV_per_magnetic_atom": 0}, {"order": "spins opposed in none of the Cr–Cr pairs at 2.71 Å, 1/4 of the Cr–Mn1 pairs at 2.74 Å, 1/4 of the Cr–Mn2 pairs at 2.74 Å and half of the Mn1–Mn2 pairs at 4.19 Å (0.6 to 1.8 μB on Cr)", "energy_meV_per_magnetic_atom": 8.9}, {"order": "spins opposed in all of the Cr–Cr pairs at 2.71 Å, 1/4 of the Cr–Mn1 pairs at 2.74 Å, 3/4 of the Cr–Mn2 pairs at 2.74 Å and half of the Mn1–Mn2 pairs at 4.19 Å (1.0 to 1.7 μB on Cr)", "energy_meV_per_magnetic_atom": 28}, {"order": "Cr opposed to Mn (spins opposed in none of the Cr–Cr pairs at 2.71 Å, all of the Cr–Mn1 pairs at 2.74 Å, all of the Cr–Mn2 pairs at 2.74 Å and none of the Mn1–Mn2 pairs at 4.19 Å) (1.2 μB on Cr)", "energy_meV_per_magnetic_atom": 76}]}, "ground_state": {"method": "r²SCAN", "program": "dft", "energy_above_hull_meV_per_atom": 13}, "notes_on_the_results": {"notes": ["By their coarse meshes of k-points, the list's energies can be several meV off.", "Spins are parallel out to 4.02 Å, and opposed in all of the Mn1–Mn2 pairs at 4.23 Å and in all of the Cr–Cr pairs at 4.30 Å. The spins form (001) layers 2.2 to 4.3 Å apart, two up and two down.", "This is the lowest state found from 76 collinear starts. The list's distances and energies, per Cr or Mn atom, are from rougher runs with fewer k-points, on the structure relaxed from parallel spins. With the two compared states relaxed and with the full k-points, this state lies 11.5 meV per Cr or Mn atom below parallel spins. The list leaves out further states, from +12.3 up."]}}